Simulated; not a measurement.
{"formula": "Tb2Ti2O5S2", "space_group": "I4/mmm", "property": "point defect", "of": {"defect": "S on O's site", "site": ["O", "2a", 0, 0, 0]}, "method": {"name": "r²SCAN supercell at one k-point, searched from several starting structures in PBEsol, relaxed in VASP, given its energies by single points in our DFT code, corrected for its size, and set against HSE06's band edges", "program": "VASP 6.6.1 for the supercells' structures, with our DFT code for their energies, our DFT code for the band edges and the permittivity, and pydefect 0.10.1 for the correction", "known_error": "This sort of defect wasn't checked systematically, but donors' levels deeper than 0.1 eV were 0.4 eV from measured ones on average, and anion vacancies' 0.6 eV; formation energies were 0.5 eV off for Schottky and Frenkel pairs, nearly all in halides, and a like calculation of neutral oxygen vacancies was 0.8 eV off. All those tests but the oxygen vacancies' had VASP's energies for the supercells, and not our DFT code's. The cells weren't relaxed again in our DFT code, which would usually change the energies only slightly."}, "notes": ["Aligned by the mean electrostatic potential, HSE06's valence-band top lies 0.34 eV below r²SCAN's, and its conduction-band bottom 0.47 eV above r²SCAN's, whose gap is 1.08 eV with the supercell's settings. The 4f electrons of Tb are held in the core, so any band edge, level or trapping that they would bring is left out. Unless it is said below, a deep level stays put while those edges move, so its depth changes by that edge's shift.", "The competing phases have Tb only as trivalent, so a real phase with another valence could raise the defect's least cost.", "O₂ is taken as no richer than at 1000 K and 1 bar, and all else is at 0 K.", "An electron that might trap itself beside it wasn't sought. Only the nearest neighbours are listed, so longer bonds may be left out.", "The remaining notes are on the crystal's structure and ground state.", "Tb is calculated as trivalent, with its 4f electrons held in the core, so their moment and levels are left out. Its PAW file is pslibrary's, regenerated with an added f projector that was set by agreement with VASP.", "Tb's filled 4f level can really lie above the anions' bands, and narrow the gap greatly."], "structure": {"cell": {"a": 3.778, "c": 22.951}, "sites": [["Tb", "4e", 0, 0, 0.3339], ["Ti", "4e", 0, 0, 0.0783], ["O", "2a", 0, 0, 0], ["O", "8g", 0, 0.5, 0.099], ["S", "4e", 0, 0, 0.2046]], "relaxed_in": "r²SCAN", "starting_structure": "a measured one from the Crystallography Open Database"}, "values": {"host_band_gap_eV": 1.89, "stable_charges": [0], "transition_levels": [], "formation_energy_with_fermi_level_at_valence_band_top_eV": {"+2": null, "0": 1.24}, "formation_energy_with_fermi_level_in_mid_gap_eV": 1.24, "growth_for_these_energies": {"favours_the_defect": "most", "chemical_potentials_from_elements_at_0_K_eV": {"S": -0.04, "O": -2.91}, "in_equilibrium_with": ["solid TiS₂ from the Materials Project", "solid Tb₂S₃ from the Materials Project"]}, "opposite_growth": {"chemical_potentials_from_elements_at_0_K_eV": {"S": 0.0, "O": -2.51}, "in_equilibrium_with": ["solid Tb₂Ti₂O₇ from the Materials Project"], "adds_to_formation_energy_eV": 0.36}}, "ground_state": {"method": "r²SCAN", "program": "our DFT code", "energy_above_hull_meV_per_atom": 0, "magnetic_order_without_4f_moments": "none"}, "notes_on_the_results": {"notes": ["Charges from +2 to −2 were calculated, in a supercell of 99 atoms whose images lie 11.3 Å apart. There, at one mean-value k-point, away from Γ, VASP relaxed 15 defect structures with PBEsol, and then, with r²SCAN, the best at each charge that the defect held. A relaxation stops, often at its first step in the second functional, once it is predicted to gain under 4 meV more in the first or 8 meV in the second, and that gain is counted. One that runs out of steps may have up to 50 meV left. The size correction (after Kumagai and Oba) uses a static permittivity of 24 to 42 by axis. Of two sites it is on the one that is lowest at a charge of 0, by 0.55 eV in PBEsol. Its other charges were started only there, and on another site its levels may differ.", "The formation energies and levels are from single points in our DFT code with r²SCAN, at the same k-point, on the structures that VASP relaxed: the perfect cell's and the defect's at charges of +2 and 0. The elements' energies are our DFT code's too, as the chemical potentials are. The structures, the spins and the orbitals that decide which states count are VASP's. So are r²SCAN's own gap and band edges above. Our DFT code holds the 4f electrons of Tb in the core too, with an f projector that was set by agreement with VASP.", "The defect came out neutral at every Fermi level, with no level in the gap, but it isn't known whether it can turn positive.", "At a charge of 0, it has 2 Ti at 2.15 Å, where O had 2 Ti at 1.80 Å.", "At a charge of +2 it or the atoms near it can rearrange, but the best such structure that was found didn't come out stable: it has 1 O at 1.75 Å, where O had 2 Ti at 1.80 Å (of which 2 Ti are now 2.31 to 2.96 Å away), and lies 1.4 Å off the site.", "With two or more holes, this defect may have a lower structure than the search found, since the atoms around it can then bond or move in more ways than were tried. So the values that this is likeliest to change aren't given, and the others are for the structures that were found.", "The remaining notes are on the crystal's structure and ground state.", "At its size, the gap in r²SCAN is typically 20 to 40% too narrow, by our tests, and can be under half the real one."]}, "run_times": {"this_property": ["Our DFT code, r²SCAN single point (11 atoms, 72 k-points): 11 s on 4 vCPUs (AMD EPYC).", "Our DFT code, HSE06 single point with band energies (11 atoms, 147 k-points, bands at 1 k-point): 84 s on 16 vCPUs (AMD EPYC).", "Our DFT code, r²SCAN single point with band energies (11 atoms, 144 k-points, bands at 4 k-points): 11 s on 4 vCPUs (AMD EPYC).", "Our DFT code, r²SCAN DFPT Γ-point phonons, permittivity and Born charges with their ground state (11 atoms, 128 k-points, 512-point k-mesh for the field's response in a reduced basis, 1,536-point k-mesh for the sum of the electric susceptibility): 8.1 min on 16 vCPUs (AMD EPYC).", "pydefect, finite-size charge corrections, 14 runs: 2 to 7 s each on 4 vCPUs, summing to 36 s.", "Our DFT code, r²SCAN single point, 3 runs (99 atoms, 1 k-point): from 13 s to 28 s on 16 vCPUs (Intel Xeon), summing to 66 s.", "Its runs, timed or not, include those on the perfect crystal, and any on an element, but not those behind its hull of competing phases."]}}